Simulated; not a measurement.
{"fragment": "CH4", "formula": "CH4", "covered_by": "CH3*, 6 in the cell, or 4.8 a nm²", "face": "tetragonal WSi₂(112)", "about": "Part of a network of reactions for the thermal atomic layer deposition of WSi2 on itself. The slab was cut from the crystal at rev-vdW-DF2's lattice (a = 3.226, c = 7.858 Å), and is 8.4 Å thick, with its lowest 57% of atoms held and Si outermost. In rev-vdW-DF2 it had the lowest surface energy of 19 endings of 9 low-index faces that aren't polar, each in its smallest cell, at chemical potentials midway between those of the film's equilibria with its two neighbouring solids. In rev-vdW-DF2's tests of this slab with Cl, CO and an adatom, a finer k-mesh than the energies' moved an energy of adsorption by up to 0.005 eV (0.3%), a wider cell (where the site was the same) by 0.04 eV (2.4%), and more held layers by 0.09 eV (5.5%), where the percentages are of those energies' mean size. Its outer atoms shift off their symmetric places, in patterns that lie within 0.02 eV a cell of one another. The film is taken to be this form of the crystal, though it may grow in another, or be amorphous.", "method": "Plane-wave PAW DFT in our DFT code. rev-vdW-DF2 made the structures and vibrations, from starts that learned potentials proposed, and r²SCAN+rVV10, optB88-vdW and RPBE are single points on those structures. optB88-vdW is close kin to rev-vdW-DF2, so their agreement shows little. RPBE has no dispersion, so it binds large fragments too weakly, to the slab and to each other. A star marks what is adsorbed. Energies are electronic, with no zero-point energy unless they say so. PET-MAD ran with D3 dispersion. The slab is W24Si60, with its lowest 48 atoms held, in a cell of 1.24 nm² by 25 Å, with a dipole correction. Its k-mesh is 2×2 shifted for structures and 3×3 for energies, which are extrapolated from a Gaussian smearing of 0.2 eV. Each energy had a search for lower electronic states. rev-vdW-DF2's also tested for a magnet, and the other methods have spin only where it found one. In a bond or a structure the slab's atoms are marked (s) and the layer's (l), and z is from the slab's highest atom under the layer alone. Atoms count as bonded within 1.22 times the sum of their covalent radii plus 0.1 Å, and hollows of different stacking aren't told apart. Wavenumbers are with the slab held still, so by the reduced mass the stretch of a bond to one of its atoms is too low, by up to about half where that atom is much the lighter. The layer is held still too, so the stretch of a heavy atom's bond to one of its light atoms can be several times too low. The layer's copies are spectators, and whatever the equation names is added to them. Every structure has that same count, which stay whole on the slab but are arranged anew, and its energy is taken against the layer alone, as its own search arranged it, which needn't be the lowest way. What is added can squeeze the spectators into the rest of a small cell, which can cost more than on a wide face at this coverage. Only a metal atom that is added, bare or in a complex, may bond to spectators, and not if one of its ligands is their like. Any other bond to one counts as another species, and so as another step. Whether such a layer would form, or last at a process's temperature, isn't tested here.", "the_layer_alone_in_rev-vdW-DF2": {"copies_by_their_bonds": {"C to 1 Si": 6}}, "known_errors": ["Against 9 binding energies of H, O and small molecules on Ru, Rh and Ir, derived from measurements, the mean absolute error was 0.33 eV (29% of the mean size) in rev-vdW-DF2, 0.49 (43%) in r²SCAN+rVV10, 0.33 (29%) in optB88-vdW and 0.29 (25%) in RPBE. In rev-vdW-DF2, all of them were too strong. RPBE's error is mostly that of NH₃ and two alkanes, which it binds too weakly or not at all. In rev-vdW-DF2, 7 differences between them of over 0.2 eV (0.61 on average) were 25% off, and 100% had the right sign. So rev-vdW-DF2 missed our pass mark (0.2 eV and 25%, with differences under 50% off and 85% right in sign). Trends between faces are barely tested. No measured case had a halogen, a precursor or a large ligand, or was on Mo or a compound.", "That check is of clean faces. Among spectators only two values were checked, water's binding among O on Ru and CO's barrier to burning among O on Rh (with 0.44 of a layer, against the measured 0.5), and the mean absolute error was 0.18 eV (20% of the mean size) in rev-vdW-DF2, 0.33 (37%) in r²SCAN+rVV10, 0.18 (21%) in optB88-vdW and 0.27 (30%) in RPBE. These are too few for a pass.", "A lower arrangement may exist. A fragment that is no step's reactant has seldom had such a start.", "Of 161 random states and tops on covered faces, a search twice as long from another seed found one lower by over 0.1 eV for 29 (18%), by 1.12 eV at most, and only a higher one for 25. It found one for 1 of the 2 that had none.", "In 14 random cases with no spin in the narrower cells, VASP's r²SCAN+rVV10 gave the saddles' heights over their two ends within 0.008 eV of this program's on average (1.0% of their mean size), and 0.04 eV at worst."], "search": "The learned potential PET-MAD relaxed 68 starts, and then 32 changes to the lowest. Another learned potential relaxed the lowest again. DFT relaxed 4 of the proposed structures.", "reaction": "CH4(g) → CH4*", "its_energy_eV": {"covered": {"rev-vdW-DF2": -0.13, "r²SCAN+rVV10": -0.14, "optB88-vdW": -0.18, "RPBE": 0.1, "range": "0.28 eV, 204% of their mean size (0.05 eV without RPBE)", "signs": "differ, but only by RPBE's"}, "clean": {"rev-vdW-DF2": -0.14, "r²SCAN+rVV10": -0.15, "optB88-vdW": -0.18, "RPBE": 0.07}}, "rise_from_the_clean_face_eV": {"rev-vdW-DF2": 0.02, "r²SCAN+rVV10": 0.01, "optB88-vdW": 0.01, "RPBE": 0.03, "range": "0.02 eV, of values near zero (0.01 eV without RPBE)", "signs": "too near zero to tell"}, "in_rev-vdW-DF2": {"bonded": "it lies clear of the slab", "bonded_on_the_clean_face": "no bond to the slab", "bonds_to_the_slab_Å": "none, and the nearest contact is 3.59 Å", "own_bonds_Å": {"C1–H2": 1.1, "C1–H3": 1.1, "C1–H4": 1.1, "C1–H5": 1.1}, "bader_charge_e": -0.01, "bader_charges_e": {"C1": -0.0, "H2": -0.0, "H3": -0.0, "H4": -0.0, "H5": 0.0}, "work_function_eV": {"the_layer_alone": 4.12, "with_it": 4.09}, "wavenumbers_cm-1": "42 47 70 80 144 145 1289 1289 1292 1505 1508 2944 3048 3056 3057", "to_the_nearest_spectators_Å": ["H2–H(l) 2.60", "H2–H(l) 2.61", "H2–H(l) 2.68"], "structure_Å": "C1 0.00 0.00 3.98; H2 0.00 0.00 2.88; H3 0.28 -1.00 4.34; H4 -1.00 0.26 4.35; H5 0.72 0.74 4.34; H(l) -0.51 -2.48 2.29; H(l) -2.48 -0.52 2.29; H(l) -1.01 2.43 2.33"}, "run_times": ["a search for a fragment's layers with the learned potential PET-MAD (156 atoms): 7,983 s on 16 vCPUs (AMD EPYC).", "anneals by molecular dynamics, and relaxations with a learned potential, and not DFT (108 atoms): 103 s on one shared H100.", "relaxations with a learned potential, and not DFT, 2 runs (108 to 113 atoms): 1 s each on one shared H100.", "rev-vdW-DF2 relaxation of a slab in our DFT code, 5 runs (108 to 113 atoms): 119 to 504 s each on 16 vCPUs (AMD EPYC, Intel Xeon).", "rev-vdW-DF2 single point on a slab in our DFT code, with a search for lower electronic states, 3 runs (108 to 113 atoms): 27 to 333 s each on 16 vCPUs (AMD EPYC).", "a search for a fragment's poses with the learned potential PET-MAD (89 atoms): 132 s on 16 vCPUs (AMD EPYC).", "a search for a fragment's poses among spectators with the learned potential PET-MAD (113 atoms): 365 s on 16 vCPUs (AMD EPYC).", "r²SCAN+rVV10 single point on a slab in our DFT code, with a search for lower electronic states, 2 runs (108 to 113 atoms): 169 to 240 s each on 16 vCPUs (AMD EPYC, Intel Xeon).", "optB88-vdW single point on a slab in our DFT code, with a search for lower electronic states, 2 runs (108 to 113 atoms): 63 to 120 s each on 16 vCPUs (AMD EPYC, Intel Xeon).", "RPBE single point on a slab in our DFT code, with a search for lower electronic states, 2 runs (108 to 113 atoms): 45 s each on 16 vCPUs (AMD EPYC, Intel Xeon).", "rev-vdW-DF2 force constants of an adsorbate by finite differences in our DFT code (113 atoms): 916 s on 16 vCPUs (Intel Xeon)."]}